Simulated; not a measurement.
{"formula": "Mn3Ru4Al", "space_group": "Pmmm", "property": "magnetocrystalline anisotropy and orbital moments", "method": {"name": "r²SCAN with spin–orbit coupling, in the projected form, by second variation, summed by tetrahedra", "program": "dft", "known_error": "On 20 ferromagnetic metals in our tests, given their measured structures and orders, it had the measured easy direction for 16 and the anisotropy constant within a factor of two for 10, but another order can reverse its sign. r²SCAN has no unique form for spins that can tilt. On 60 random magnets with small cells, in the DFT code but with smearing, older PAW data and coarser k-meshes, the spin–orbit part in its multicollinear form, which we trust less, differed from the projected form's by a median of 21%, and had the other sign for 6. In the projected form, second variation came within 10% of self-consistent runs for 56 of the 58 of those that had both."}, "notes": ["The anisotropy field is 2K/M, the magnetic hardness is √(K/μ₀M²), and the bound on the energy product is for a coercivity as large as that field.", "The anisotropy is for 0 K, and includes the dipolar energy. We haven't tested the orbital moments against measurements.", "The remaining notes are on the crystal's structure and ground state.", "r²SCAN can give a metal moments that are too large, or that the real one lacks, and can choose the wrong order.", "r²SCAN's large moments on Mn made several metals' volumes over 5% too large in our tests."], "values": {"anisotropy_constant_MJ_per_m3": 1.86, "anisotropy_energy_meV_per_magnetic_atom": 0.41, "easy_axis": "a", "hard_axis": "b", "direction_is_clear_of_the_k_point_error": true, "anisotropy_field_T": 13, "magnetic_hardness_parameter": 4.17, "bound_on_the_energy_product_kJ_per_m3": 27, "spin_magnetisation_T": 0.37, "orbital_moments_μB": {"spins along a": {"Mn1": 0.03, "Mn2": 0.029, "Ru1": 0.004, "Ru2": 0.03, "Ru3": 0.016}, "spins along c": {"Mn1": 0.023, "Mn2": 0.023, "Ru1": -0.005, "Ru2": 0.013, "Ru3": 0.016}}}, "structure": {"cell": {"a": 3.017, "b": 4.202, "c": 8.413}, "sites": [["Mn", "1a", 0, 0, 0], ["Mn", "2r", 0, 0.5, 0.2507], ["Ru", "1f", 0.5, 0.5, 0], ["Ru", "1h", 0.5, 0.5, 0.5], ["Ru", "2s", 0.5, 0, 0.2461], ["Al", "1c", 0, 0, 0.5]], "relaxed_in": "r²SCAN", "starting_structure": "a calculated one from the Alexandria database"}, "ground_state": {"method": "r²SCAN", "program": "dft", "energy_above_hull_meV_per_atom": 21, "magnetic_order": "ferrimagnetic"}, "notes_on_the_results": {"notes": ["In the calculated order, spins are opposed in all of the Mn1–Mn2 pairs at 2.98 Å and in none of the Mn1–Mn1 pairs at 3.02 Å. An element's sites are numbered as they come in the structure. The real crystal's pattern can be another.", "Spin–orbit coupling is added to the collinear state by second variation. In r²SCAN the spin moments within atomic spheres are Mn1 −3.27, Mn2 3.43, Ru1 −0.12, Ru2 −0.08 μB.", "The easiest direction is a. Spins along c cost 0.41 meV per magnetic atom more, and along b, the hardest, 0.46. The barrier between the first two is K = 1.86 MJ/m³, to within about 0.07 from the k-points and how they are summed.", "In meV per magnetic atom, the energy along c less that along a is made of +0.290 from spin–orbit coupling in second variation with smearing, +0.033 from removing the smearing and +0.090 from the dipolar fields between the atoms (without a sample's shape). Half the change in each element's spin–orbit energy is Mn −0.037, Ru +0.318, Al +0.000. That splits what two elements cause together equally between them, and would add up to the first part if second order were exact.", "Orbital moments are means over a site's atoms, projected on orthogonalised (Löwdin) atomic orbitals, in second variation, and positive where parallel to the atom's spin.", "The dipolar part is summed over the spin density of the run without spin–orbit coupling. It leaves out each atom's field on itself, taking an atom to be all the points that lie nearest to it. With touching spheres as the atoms, it would be +0.089 meV per magnetic atom, in place of +0.090.", "In its projected form, r²SCAN sees the spin density only along the direction that is being tested, so a tilt of the spins away from that direction has no exchange field.", "The finest k-mesh has 3,920 points. The directions' energies are summed on it by tetrahedra, which have no smearing but converge more slowly with the k-mesh. The density, the spin and orbital moments and the elements' shares have a Gaussian smearing of 0.1 eV. The PAW data and the cutoff, of 528 eV, are the defaults of the DFT code."]}, "run_times": {"this_property": ["r²SCAN single point (8 atoms, 490 k-points, spin-polarised): 28 s on 4 vCPUs (Intel Xeon).", "NumPy and SciPy, dipolar sum over the spin density: 4 s on 4 vCPUs (Intel Xeon).", "r²SCAN single point with force-theorem magnetic anisotropy, continued from the converged state (8 atoms, 490 k-points, 3,920-point k-mesh for the non-self-consistent bands, spin-polarised): 5.3 min on 4 vCPUs (Intel Xeon).", "Together these used 23 vCPU-minutes."]}}